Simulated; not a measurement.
{"formula": "C24H22N4O6", "space_group": "P-1", "property": "electric field gradients and quadrupole couplings", "method": {"name": "r²SCAN+rVV10", "program": "dft", "known_error": "In our tests on 74 crystals, 83 quadrupole couplings of various elements lay typically 10% from the measured ones, and within 25% four times in five, though small ones can be far off."}, "notes": ["The gradients are for atoms at rest. Vzz is the tensor's principal value of largest size. A coupling is the size of eQVzz/h, for the isotope's tabulated quadrupole moment Q (Stone, IAEA, INDC(NDS)-0833, 2021). A site's number counts its element's sites in the structure's order.", "Our tests had no ²H, and no ¹⁴N in a molecule. Where water or a CH₃, NH₃ or NH₄ group turns, a measured coupling is an average, and can be far smaller.", "The remaining notes are on the crystal's structure and ground state.", "In a crystal of molecules, the gap in r²SCAN+rVV10 was typically 35 to 45% narrower than by G₀W₀ in our tests."], "structure": {"cell": {"a": 5.559, "b": 9.122, "c": 10.744, "alpha": 67.89, "beta": 84.58, "gamma": 86.18}, "sites": [["C", "2i", 0.0079, 0.0358, 0.05], ["C", "2i", 0.1577, 0.9107, 0.7544], ["C", "2i", 0.1719, 0.9824, 0.8451], ["C", "2i", 0.2049, 0.1253, 0.0468], ["C", "2i", 0.2134, 0.1972, 0.138], ["C", "2i", 0.256, 0.342, 0.5576], ["C", "2i", 0.2714, 0.4019, 0.657], ["C", "2i", 0.3378, 0.7274, 0.2959], ["C", "2i", 0.3508, 0.7881, 0.3952], ["C", "2i", 0.4453, 0.2468, 0.5301], ["C", "2i", 0.475, 0.3688, 0.7318], ["C", "2i", 0.4959, 0.4261, 0.8422], ["H", "2i", 0.0966, 0.3668, 0.5012], ["H", "2i", 0.1199, 0.4728, 0.6776], ["H", "2i", 0.1805, 0.7525, 0.2381], ["H", "2i", 0.2063, 0.5831, 0.7873], ["H", "2i", 0.204, 0.8599, 0.4191], ["H", "2i", 0.2914, 0.9177, 0.6724], ["H", "2i", 0.3277, 0.0536, 0.8309], ["H", "2i", 0.2815, 0.2202, 0.3893], ["H", "2i", 0.3559, 0.1436, 0.972], ["H", "2i", 0.358, 0.271, 0.1376], ["H", "2i", 0.3283, 0.5661, 0.9379], ["O", "2i", 0.0342, 0.256, 0.3176], ["O", "2i", 0.3424, 0.6292, 0.0779], ["O", "2i", 0.4364, 0.1866, 0.4347], ["N", "2i", 0.0316, 0.1809, 0.2349], ["N", "2i", 0.3311, 0.5344, 0.8555]], "relaxed_in": "r²SCAN+rVV10", "starting_structure": "a measured one from the Crystallography Open Database"}, "values": {"sites": {"C1": {"Vzz_1e21_V_per_m2": 2.72, "asymmetry": 0.33}, "C2": {"Vzz_1e21_V_per_m2": -3.22, "asymmetry": 0.22}, "C3": {"Vzz_1e21_V_per_m2": 3.01, "asymmetry": 0.12}, "C4": {"Vzz_1e21_V_per_m2": 2.95, "asymmetry": 0.12}, "C5": {"Vzz_1e21_V_per_m2": -2.96, "asymmetry": 0.2}, "C6": {"Vzz_1e21_V_per_m2": 1.96, "asymmetry": 0.29}, "C7": {"Vzz_1e21_V_per_m2": 3.22, "asymmetry": 0.1}, "C8": {"Vzz_1e21_V_per_m2": 3.4, "asymmetry": 0.06}, "C9": {"Vzz_1e21_V_per_m2": 2.0, "asymmetry": 0.31}, "C10": {"Vzz_1e21_V_per_m2": -3.66, "asymmetry": 0.32}, "C11": {"Vzz_1e21_V_per_m2": 1.54, "asymmetry": 0.7}, "C12": {"Vzz_1e21_V_per_m2": 3.63, "asymmetry": 0.39}, "H1": {"Vzz_1e21_V_per_m2": 2.87, "asymmetry": 0.08, "isotope": "2H", "quadrupole_coupling_size_MHz": 0.198, "highest_NQR_line_MHz": 0.153}, "H2": {"Vzz_1e21_V_per_m2": 2.82, "asymmetry": 0.09, "isotope": "2H", "quadrupole_coupling_size_MHz": 0.195, "highest_NQR_line_MHz": 0.15}, "H3": {"Vzz_1e21_V_per_m2": 2.87, "asymmetry": 0.03, "isotope": "2H", "quadrupole_coupling_size_MHz": 0.199, "highest_NQR_line_MHz": 0.151}, "H4": {"Vzz_1e21_V_per_m2": 3.4, "asymmetry": 0.2, "isotope": "2H", "quadrupole_coupling_size_MHz": 0.235, "highest_NQR_line_MHz": 0.188}, "H5": {"Vzz_1e21_V_per_m2": 2.89, "asymmetry": 0.07, "isotope": "2H", "quadrupole_coupling_size_MHz": 0.2, "highest_NQR_line_MHz": 0.153}, "H6": {"Vzz_1e21_V_per_m2": 2.66, "asymmetry": 0.09, "isotope": "2H", "quadrupole_coupling_size_MHz": 0.184, "highest_NQR_line_MHz": 0.142}, "H7": {"Vzz_1e21_V_per_m2": 2.83, "asymmetry": 0.07, "isotope": "2H", "quadrupole_coupling_size_MHz": 0.196, "highest_NQR_line_MHz": 0.15}, "H8": {"Vzz_1e21_V_per_m2": 2.54, "asymmetry": 0.22, "isotope": "2H", "quadrupole_coupling_size_MHz": 0.175, "highest_NQR_line_MHz": 0.141}, "H9": {"Vzz_1e21_V_per_m2": 2.86, "asymmetry": 0.06, "isotope": "2H", "quadrupole_coupling_size_MHz": 0.197, "highest_NQR_line_MHz": 0.151}, "H10": {"Vzz_1e21_V_per_m2": 2.79, "asymmetry": 0.08, "isotope": "2H", "quadrupole_coupling_size_MHz": 0.193, "highest_NQR_line_MHz": 0.148}, "H11": {"Vzz_1e21_V_per_m2": 2.79, "asymmetry": 0.19, "isotope": "2H", "quadrupole_coupling_size_MHz": 0.193, "highest_NQR_line_MHz": 0.154}, "O1": {"Vzz_1e21_V_per_m2": 26.2, "asymmetry": 0.45, "isotope": "17O", "quadrupole_coupling_size_MHz": 16.2, "highest_NQR_line_MHz": 4.69}, "O2": {"Vzz_1e21_V_per_m2": -13.6, "asymmetry": 0.5, "isotope": "17O", "quadrupole_coupling_size_MHz": 8.44, "highest_NQR_line_MHz": 2.42}, "O3": {"Vzz_1e21_V_per_m2": 14.3, "asymmetry": 0.51, "isotope": "17O", "quadrupole_coupling_size_MHz": 8.87, "highest_NQR_line_MHz": 2.54}, "N1": {"Vzz_1e21_V_per_m2": 3.99, "asymmetry": 0.13, "Vzz_axis": "towards a neighbouring O", "isotope": "14N", "quadrupole_coupling_size_MHz": 1.97, "highest_NQR_line_MHz": 1.54}, "N2": {"Vzz_1e21_V_per_m2": -6.3, "asymmetry": 0.31, "Vzz_axis": "at 89° to the line to its nearest atom, an H", "isotope": "14N", "quadrupole_coupling_size_MHz": 3.11, "highest_NQR_line_MHz": 2.58}}}, "ground_state": {"method": "r²SCAN+rVV10", "program": "dft", "energy_above_hull_meV_per_atom": 239, "magnetic_order": "none"}, "notes_on_the_results": {"notes": ["By Löwdin's projections, N1's p orbital along the axis of Vzz holds 1.03 electrons, and the two across it 1.27 each on average; N2's p orbital along the axis of Vzz holds 1.64 electrons, and the two across it 1.30 each on average. These counts move charge from anions to cations, so they compare only between sites with like neighbours, and to about 0.03 electron. In our tests such counts followed large changes of a gradient, but not always those of about 10%.", "The remaining notes are on the crystal's structure and ground state.", "Its volume ends 7% smaller than in the measured structure from which it began. The calculation leaves out thermal and zero-point expansion."]}, "run_times": {"this_property": ["r²SCAN+rVV10 single point with electric field gradients (56 atoms, 84 k-points): 21 s on 16 vCPUs (AMD EPYC).", "r²SCAN+rVV10 single point (56 atoms, 84 k-points): 31 s on 16 vCPUs (AMD EPYC).", "Together these used 14 vCPU-minutes."]}}